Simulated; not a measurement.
{"formula": "Fe2TiIn", "space_group": "P4/mmm", "property": "Bader charges", "method": {"name": "r²SCAN, with Bader's analysis of the density", "program": "our DFT code", "known_error": "In our tests on over 100 crystals, our DFT code's and VASP's mean charges of an element differed by 0.01 e in the median, and by about 0.3 e at most, in perchlorates, where our DFT code's match a calculation with all the electrons."}, "notes": ["A Bader charge is not an oxidation state: in a salt it's usually smaller, and in an alloy it also counts how the atoms share the space.", "Our own script averages the atoms' charges, and gives any maximum of the density on a bond between two like atoms of a non-metal or metalloid to those atoms.", "Electrons between the atoms, as in an electride, count as an atom's unless the density has a maximum there.", "The remaining notes are on the crystal's structure and ground state.", "r²SCAN puts the magnetic metals Cr, Fe and Co too low in energy beside many of their compounds, so one that has been made can seem unstable, most of all where that element is among its competing phases.", "r²SCAN can give a metal moments that are too large, or that the real one lacks, and can choose the wrong order."], "caution": "The crystal's structure or ground state is in some doubt; see the notes after the results.", "values": {"mean_charges_e": {"Fe": -0.45, "Ti": 1.21, "In": -0.32}, "mean_basin_volumes_Å3": {"Fe": 15.6, "Ti": 11.0, "In": 18.7}}, "structure": {"cell": {"a": 4.197, "c": 3.458}, "sites": [["Fe", "2e", 0, 0.5, 0.5], ["Ti", "1a", 0, 0, 0], ["In", "1c", 0.5, 0.5, 0]], "relaxed_in": "r²SCAN", "starting_structure": "a guess, made by putting other elements into a known structure and scaling its cell"}, "ground_state": {"method": "r²SCAN", "program": "our DFT code", "energy_above_hull_meV_per_atom": 203, "magnetic_order": "ferrimagnetic"}, "notes_on_the_results": {"notes": ["The remaining notes are on the crystal's structure and ground state.", "Another structure of this formula, one from the Materials Project in space group Fm-3m, lies 27 meV per atom below the crystal."]}, "run_times": {"this_property": ["Our DFT code, r²SCAN single point with Bader charges (4 atoms, 3,328 k-points, spin-polarised): 63 s on 4 vCPUs (AMD EPYC)."]}}